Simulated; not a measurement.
{"material": "amorphous Al₀.₇Ge₀.₃O₁.₆₅ on GaN", "family": "amorphous insulators on GaN and silicon carbide", "design": {"channel": "GaN", "host": "Al", "guest": "Ge", "share": 0.3, "nitrogen": 0}, "what": "one cell of amorphous Al₀.₇Ge₀.₃O₁.₆₅", "formula": "Al32Ge14O76", "method": "Quenched from the melt with the learned potential PET-MAD, which also gave the vibrations, and relaxed with its cell in r²SCAN (our DFT code). The gap with vibrations is from one snapshot, so its difference from the gap at rest is noisy. A gap is at Γ. It passes over one filled level for every 20 anions, and up to as many empty ones that are spread over fewer than ten atoms. Our DFT code is version 0.2.0, and VASP is version 6.6.1, in our patched build r10. PET-MAD gives forces in two ways, as the gradient of its energy and by a quicker direct prediction, which needn't agree with it. This cell was quenched with the gradient, and the glasses in the method's own check against measurements with the direct forces. The optical permittivity is from r²SCAN in VASP.", "check_against_measurements": {"summary": "Barriers for holes were compared with 18 photoemission values from three groups, mostly of simple oxides on GaN. A change of insulator within one group's values was 0.63 eV off, against 1.03 eV for predicting no change, but among the metal oxides alone it was hardly better than predicting no change. Barriers for electrons failed the same check (1.6 eV off, no better than no change), and oxynitrides, the interface's own dipole and the other properties are unchecked.", "properties": {"barrier for holes": {"bar": "missed, with an error in a change of 0.63 eV, where 0.5 was allowed and predicting no change gives 1.03", "least_change_taken_as_resolved": "0.65 eV"}}, "failed": {"barrier for electrons": "an error in a change of 1.63 eV, against a bar of 0.50 and 1.60 for predicting no change"}}, "known_limit": "Against 12 measured cases on GaN and SiC, ten of this method's conduction edges were within about 0.8 eV, as often high as low. MgO's was about 3 eV too low, and that of an oxide of Al and Ti 1.5 eV too high. So a change in the barrier for electrons between insulators was no better than predicting none.", "caveats": ["By our own rule, a cell is partly crystallised if its cations' strongest Bragg peak is over half a perfect crystal's. Glassy ones have 0.15 to 0.4 of it, and some lie between.", "The hybrid's gaps of these glasses can miss those of real films by about 2 eV either way. Silica's is 9.9 eV against a measured 8.9 (Afanas'ev and Stesmans, 2000), and MgO's barriers on GaN are 2.3 eV for holes and 0.1 for electrons, against a measured 1.2 and 2.8 (Supardan and colleagues, 2019)."], "quench_ps": 13.8, "partly_crystallised": false, "density_g_cm3": 2.945, "optical_permittivity_zz": 2.468, "gap_ev": {"r2scan": 3.782, "hse06": 4.926, "dielectric_dependent_pbe0": 7.266, "dielectric_dependent_pbe0_with_vibrations": 6.927}, "cations": {"Al": {"anions_around": 4.281, "median_bond_angstrom": 1.802}, "Ge": {"anions_around": 4.0, "median_bond_angstrom": 1.747}}, "largest_force_left_ev_angstrom": 0.027, "structure_from_learned_potential": {"lattice_angstrom": [[12.068, 0.0, 0.0], [0.0, 12.068, 0.0], [0.0, 0.0, 12.068]], "sites_fractional": [["Al", 0.6062, 0.8139, 0.0947], ["Al", 0.7635, 0.2367, 0.5791], ["O", 0.4321, 0.2043, 0.6371], ["Al", 0.4997, 0.299, 0.5589], ["O", 0.8224, 0.1819, 0.6965], ["O", 0.0901, 0.7177, 0.9532], ["O", 0.8702, 0.3503, 0.2691], ["Ge", 0.1518, 0.8066, 0.6235], ["Ge", 0.4883, 0.0864, 0.697], ["O", 0.5767, 0.3255, 0.8282], ["Al", 0.4387, 0.5044, 0.2334], ["O", 0.5171, 0.5539, 0.7549], ["Al", 0.4081, 0.7175, 0.4171], ["O", 0.1471, 0.6285, 0.1976], ["O", 0.451, 0.8717, 0.4375], ["O", 0.9445, 0.515, 0.4104], ["Al", 0.7127, 0.9956, 0.5926], ["Ge", 0.7923, 0.6302, 0.6879], ["O", 0.6698, 0.9532, 0.3439], ["Ge", 0.1598, 0.5399, 0.6658], ["O", 0.6443, 0.317, 0.5908], ["O", 0.878, 0.6793, 0.5874], ["O", 0.1187, 0.3942, 0.256], ["O", 0.6753, 0.54, 0.9302], ["O", 0.486, 0.4927, 0.9793], ["Ge", 0.9308, 0.9442, 0.5917], ["O", 0.0707, 0.9714, 0.9032], ["O", 0.0556, 0.3293, 0.9381], ["Al", 0.3806, 0.3931, 0.0207], ["O", 0.5632, 0.7414, 0.9691], ["O", 0.8222, 0.3697, 0.9268], ["Al", 0.1545, 0.2606, 0.3124], ["Al", 0.8443, 0.4055, 0.3954], ["O", 0.6584, 0.9461, 0.0792], ["O", 0.1767, 0.8216, 0.7655], ["Al", 0.7213, 0.8313, 0.4245], ["O", 0.3202, 0.0887, 0.4562], ["O", 0.7331, 0.7333, 0.7764], ["Al", 0.8266, 0.2312, 0.2107], ["Al", 0.0895, 0.4538, 0.3967], ["O", 0.924, 0.5908, 0.9869], ["O", 0.1342, 0.666, 0.6001], ["O", 0.4416, 0.6898, 0.5577], ["Al", 0.5947, 0.7768, 0.8322], ["O", 0.4611, 0.6023, 0.3433], ["Al", 0.348, 0.9608, 0.5072], ["O", 0.2004, 0.5406, 0.3999], ["Ge", 0.3933, 0.1605, 0.3561], ["O", 0.6949, 0.4192, 0.4061], ["O", 0.8478, 0.7535, 0.3748], ["O", 0.6278, 0.7309, 0.3801], ["O", 0.0042, 0.926, 0.3207], ["O", 0.2793, 0.401, 0.9226], ["Al", 0.605, 0.3207, 0.3234], ["O", 0.9871, 0.0014, 0.1071], ["Al", 0.5685, 0.6832, 0.2571], ["O", 0.8825, 0.2055, 0.0784], ["O", 0.533, 0.3987, 0.2342], ["O", 0.0121, 0.0492, 0.6508], ["Al", 0.1852, 0.4882, 0.1667], ["Al", 0.7332, 0.0848, 0.3544], ["Al", 0.5083, 0.8262, 0.5991], ["O", 0.7002, 0.5475, 0.6223], ["Al", 0.989, 0.6339, 0.8603], ["O", 0.6602, 0.1433, 0.9503], ["Ge", 0.9626, 0.7926, 0.2864], ["Al", 0.8115, 0.861, 0.8142], ["O", 0.4365, 0.968, 0.6257], ["O", 0.0477, 0.7129, 0.3796], ["O", 0.8218, 0.9403, 0.6923], ["O", 0.4631, 0.1051, 0.8398], ["O", 0.9463, 0.1523, 0.881], ["O", 0.9454, 0.7809, 0.8192], ["O", 0.8625, 0.1026, 0.2811], ["O", 0.4909, 0.4495, 0.553], ["O", 0.7258, 0.1221, 0.4955], ["O", 0.0908, 0.1432, 0.2655], ["O", 0.2983, 0.2499, 0.299], ["O", 0.4902, 0.6094, 0.1488], ["O", 0.5022, 0.2545, 0.4161], ["O", 0.2871, 0.755, 0.3555], ["Al", 0.6384, 0.4556, 0.5379], ["O", 0.6656, 0.9061, 0.8507], ["Ge", 0.5321, 0.2112, 0.9136], ["Ge", 0.5592, 0.4658, 0.8568], ["Ge", 0.9578, 0.1593, 0.7317], ["O", 0.2985, 0.5156, 0.6709], ["O", 0.0717, 0.4616, 0.5824], ["Ge", 0.9265, 0.2816, 0.9637], ["Ge", 0.9938, 0.0455, 0.2406], ["O", 0.4997, 0.7879, 0.7348], ["O", 0.8723, 0.5608, 0.7896], ["O", 0.6288, 0.0706, 0.6824], ["O", 0.4737, 0.0625, 0.2878], ["O", 0.0207, 0.8392, 0.5702], ["O", 0.1157, 0.515, 0.0408], ["O", 0.6909, 0.2092, 0.2773], ["O", 0.0422, 0.2659, 0.6923], ["O", 0.4553, 0.2667, 0.0187], ["Al", 0.5808, 0.6069, 0.0372], ["Al", 0.1819, 0.6664, 0.3356], ["O", 0.0897, 0.3091, 0.4399], ["O", 0.2435, 0.8777, 0.5484], ["Ge", 0.0788, 0.8365, 0.8692], ["O", 0.8731, 0.323, 0.5198], ["Al", 0.819, 0.5115, 0.9232], ["O", 0.8294, 0.9461, 0.4881], ["Al", 0.9345, 0.6566, 0.4585], ["Al", 0.0184, 0.3276, 0.5663], ["Al", 0.5241, 0.9296, 0.3148], ["Al", 0.0459, 0.6452, 0.0813], ["O", 0.1, 0.5398, 0.8065], ["O", 0.5189, 0.8257, 0.2125], ["O", 0.6466, 0.867, 0.5559], ["O", 0.838, 0.9646, 0.928], ["O", 0.6716, 0.6882, 0.1386], ["Al", 0.9607, 0.033, 0.973], ["Ge", 0.6942, 0.0043, 0.9554], ["O", 0.3263, 0.4517, 0.1502], ["Al", 0.4307, 0.5619, 0.636], ["Al", 0.1449, 0.4399, 0.9199], ["O", 0.9618, 0.7435, 0.1544]]}, "structure_after_r2scan": {"lattice_angstrom": [[12.063, 0.111, 0.182], [0.111, 11.927, -0.351], [0.182, -0.351, 12.15]], "sites_fractional": [["Al", 0.592, 0.8273, 0.0906], ["Al", 0.7665, 0.237, 0.57], ["O", 0.4362, 0.2158, 0.65], ["Al", 0.5044, 0.3016, 0.5663], ["O", 0.8297, 0.16, 0.667], ["O", 0.0807, 0.724, 0.9619], ["O", 0.8744, 0.3373, 0.2626], ["Ge", 0.156, 0.8051, 0.6293], ["Ge", 0.4935, 0.0964, 0.7022], ["O", 0.5795, 0.3312, 0.8254], ["Al", 0.4442, 0.4962, 0.2326], ["O", 0.5344, 0.5583, 0.7421], ["Al", 0.4031, 0.7235, 0.4201], ["O", 0.1525, 0.6536, 0.1918], ["O", 0.4512, 0.8731, 0.4408], ["O", 0.9465, 0.5074, 0.4105], ["Al", 0.7243, 0.004, 0.5965], ["Ge", 0.797, 0.6263, 0.6903], ["O", 0.6718, 0.9434, 0.3417], ["Ge", 0.1683, 0.5424, 0.6684], ["O", 0.6494, 0.3244, 0.5961], ["O", 0.9045, 0.6684, 0.6085], ["O", 0.1185, 0.3799, 0.2402], ["O", 0.6744, 0.5419, 0.9232], ["O", 0.4727, 0.52, 0.9623], ["Ge", 0.9377, 0.9402, 0.5978], ["O", 0.0574, 0.9812, 0.9054], ["O", 0.0517, 0.3313, 0.931], ["Al", 0.3749, 0.4169, 0.0094], ["O", 0.5495, 0.7471, 0.9669], ["O", 0.815, 0.3688, 0.9487], ["Al", 0.1535, 0.2486, 0.298], ["Al", 0.8462, 0.3976, 0.3903], ["O", 0.6327, 0.9637, 0.0799], ["O", 0.161, 0.8033, 0.7731], ["Al", 0.7154, 0.8252, 0.424], ["O", 0.3188, 0.091, 0.4646], ["O", 0.7296, 0.7328, 0.7781], ["Al", 0.8299, 0.215, 0.2058], ["Al", 0.0902, 0.4467, 0.3809], ["O", 0.9243, 0.587, 0.9851], ["O", 0.1604, 0.6624, 0.5914], ["O", 0.4476, 0.6926, 0.5534], ["Al", 0.5884, 0.7802, 0.8316], ["O", 0.446, 0.6203, 0.3204], ["Al", 0.3471, 0.9663, 0.5189], ["O", 0.2, 0.5331, 0.3503], ["Ge", 0.3921, 0.158, 0.364], ["O", 0.6956, 0.4071, 0.4028], ["O", 0.8467, 0.7486, 0.3959], ["O", 0.629, 0.724, 0.3712], ["O", 0.0092, 0.9129, 0.32], ["O", 0.2761, 0.4064, 0.9136], ["Al", 0.601, 0.3071, 0.3291], ["O", 0.9756, 0.9767, 0.1043], ["Al", 0.5743, 0.681, 0.2469], ["O", 0.8942, 0.1851, 0.0683], ["O", 0.5061, 0.3747, 0.2615], ["O", 0.0255, 0.0389, 0.6607], ["Al", 0.1866, 0.4989, 0.1817], ["Al", 0.7309, 0.0783, 0.3494], ["Al", 0.5132, 0.8325, 0.6008], ["O", 0.7154, 0.5618, 0.5942], ["Al", 0.9841, 0.6359, 0.8625], ["O", 0.6578, 0.1577, 0.9562], ["Ge", 0.9565, 0.7794, 0.2973], ["Al", 0.8066, 0.8636, 0.8187], ["O", 0.4452, 0.9767, 0.6268], ["O", 0.0436, 0.7019, 0.3836], ["O", 0.8257, 0.9333, 0.697], ["O", 0.4648, 0.1147, 0.8457], ["O", 0.9344, 0.1548, 0.8691], ["O", 0.9366, 0.7807, 0.831], ["O", 0.8634, 0.091, 0.2781], ["O", 0.4948, 0.4525, 0.5482], ["O", 0.715, 0.1248, 0.4874], ["O", 0.093, 0.1254, 0.2541], ["O", 0.2973, 0.2386, 0.3005], ["O", 0.5474, 0.56, 0.1542], ["O", 0.5044, 0.2429, 0.4277], ["O", 0.2714, 0.7643, 0.3917], ["Al", 0.6421, 0.4567, 0.5355], ["O", 0.6579, 0.9109, 0.8536], ["Ge", 0.5333, 0.2255, 0.9156], ["Ge", 0.5578, 0.4748, 0.8487], ["Ge", 0.9598, 0.1588, 0.7237], ["O", 0.3084, 0.5206, 0.678], ["O", 0.0898, 0.4605, 0.5762], ["Ge", 0.9256, 0.2804, 0.9606], ["Ge", 0.9955, 0.0258, 0.236], ["O", 0.4987, 0.7926, 0.7328], ["O", 0.8676, 0.5525, 0.7909], ["O", 0.6345, 0.0796, 0.6888], ["O", 0.475, 0.0573, 0.2913], ["O", 0.0289, 0.8316, 0.5671], ["O", 0.1143, 0.5136, 0.0528], ["O", 0.6913, 0.198, 0.2693], ["O", 0.0313, 0.2728, 0.6836], ["O", 0.4569, 0.2945, 0.0189], ["Al", 0.5861, 0.6142, 0.0301], ["Al", 0.1813, 0.6764, 0.3326], ["O", 0.0879, 0.3056, 0.4274], ["O", 0.2495, 0.8968, 0.588], ["Ge", 0.0683, 0.8411, 0.8806], ["O", 0.8747, 0.3236, 0.5144], ["Al", 0.8183, 0.5096, 0.925], ["O", 0.841, 0.9586, 0.4968], ["Al", 0.9366, 0.6513, 0.4701], ["Al", 0.0207, 0.3317, 0.5585], ["Al", 0.5236, 0.9254, 0.3191], ["Al", 0.0443, 0.6477, 0.0844], ["O", 0.0996, 0.5419, 0.8066], ["O", 0.508, 0.8214, 0.2125], ["O", 0.6519, 0.8717, 0.5556], ["O", 0.8256, 0.9734, 0.9356], ["O", 0.6695, 0.709, 0.1231], ["Al", 0.9454, 0.0448, 0.985], ["Ge", 0.6818, 0.0145, 0.9593], ["O", 0.3295, 0.4718, 0.1444], ["Al", 0.4365, 0.5708, 0.6347], ["Al", 0.1406, 0.4436, 0.9231], ["O", 0.9401, 0.721, 0.169]]}, "run_times": ["r²SCAN and HSE06 on the channel's crystal in our DFT code (4 atoms): 11 s on 16 vCPUs (Intel Xeon).", "melt and quench of the insulator on the channel with PET-MAD, 10 runs (299 atoms): 1,350 to 2,890 s each on 16 vCPUs (AMD EPYC).", "r²SCAN relaxation of the stack in our DFT code, 10 runs (389 atoms): 254 to 959 s each on 16 vCPUs (AMD EPYC, Intel Xeon).", "melt, quench and vibrations of the glass with PET-MAD, on its energy's gradient, 6 runs (122 atoms): 2,805 to 4,140 s each on 4 vCPUs (AMD EPYC, Intel Xeon).", "r²SCAN relaxation of the glass in our DFT code, 6 runs (122 atoms): 153 to 290 s each on 16 vCPUs (AMD EPYC, Intel Xeon).", "levels of the glass in our DFT code, once with HSE06 and twice with dielectric-dependent PBE0, 6 runs (122 atoms): 245 to 768 s each on 16 vCPUs (AMD EPYC, Intel Xeon)."]}